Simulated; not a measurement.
{"conductor": "RuAl (CsCl type)", "space_group": "Pm-3m (221)", "shape": "a free-standing (110) film", "atoms_in_the_bare_cut's_repeat": "Al14Ru14", "cover_on_the_upper_face": "N", "nominal_thickness_nm_at_r²SCAN's_lattice": 2.95, "series": ["The (110) films of RuAl (CsCl type), with N on the upper face", "Covers on the 2.95 nm (110) film of RuAl (CsCl type)"], "about": "The ballistic conductance counts the channels that are open along the current, with the atoms at rest. It's the most that this perfect periodic structure could pass, with ideal contacts, and isn't a resistivity: a real line conducts far less once it's longer than a mean free path, and roughness can scatter its surface's states most.", "method": "Plane-wave PAW DFT in VASP, in r²SCAN, PBEsol and RPBE, at 450 eV, with the datasets N, Al and Ru_pv, about 13 Å of vacuum and no dipole correction. The structure is r²SCAN's, and in PBEsol and RPBE it's scaled evenly to that method's own bulk volume, without being relaxed again. The self-consistent run, which gives the work function, has a Gaussian smearing of 0.06 eV, and k-points that span 60 Å or more. In its fixed potential we took the bands and their slopes at 176 k-points in r²SCAN. Our own script then continued each level linearly across its cell of that mesh, found the chemical potential at 300 K, and averaged the number of open channels over the electrons' energies. The bulk's values are calculated likewise, along the same direction. The nominal thickness is that of a layer that holds the conductor's atoms at the bulk's mean volume for an atom. The adsorption energy is over the bare film and half of a molecule of N2, at 0 K and with no zero-point energy, so a negative one binds. 1 fΩ m² is 10⁻¹⁵ Ω m², and one quantum is 77.5 µS.", "structure_found_by": "It's a flat cut through the crystal. It keeps r²SCAN's bulk lattice along its plane, in the shortest repeat. PBEsol relaxed all its atoms, both as cut and from a shaken start with no symmetry. The shaken one ended no lower, to within 9 meV, so r²SCAN then relaxed the other. Longer repeats and other packings weren't searched, so it needn't be the lowest form, and a real film might reconstruct or break up. One N atom in each repeat was then set on the upper face at 6 places in turn, and the whole film was shaken and relaxed in PBEsol. Those ended up to 0.94 eV apart, and r²SCAN relaxed the lowest, in any symmetry that it nearly had and that cost it no energy. Other coverages, other orders and starts beneath the face weren't tried. The cover has one atom in each repeat of the bare film, or 7.9 per nm². It's perfectly ordered, so it changes the bands but scatters nothing. Its atoms lie 3.0 Å apart, in rows that are 4.2 Å apart and run at 0° to [001] and 90° to [1-10]. r²SCAN's relaxation has 0.1 eV of smearing, and k-points that span 40 Å or more. With those it also tried a start with parallel moments and one with mixed signs. The cell is 0.003 eV lower with moments, so it was relaxed again with them, and the other methods start from those. Each method's final run also started from larger moments, whose state is taken, with no further relaxation, if it's over 3 meV lower. Another magnetic order may be lower still. The bare film, with which it's compared, is magnetic.", "tests": "Our sums gave free electrons' exact conductance within 1% in one, two and three dimensions, but they can miscount at a node or a small gap, usually upwards, unless the mesh there is very fine. Several metals' bulk conductances are within about 1% of those that a second code, our DFT code, gave by another method, and CoSi's and CuAl2's within 3%. A finer mesh moved most tested bulks' by at most about 1%. In seven films, of Cu, Ru, Mo, NiAl, MoP, CoSi and NbAs, a cutoff of 600 eV, 5 Å more vacuum, denser k-points or a finer mesh for the bands moved r²SCAN's conductance by at most 1.1%, its excess energy by 0.4% and its work function by 0.03 eV (0.7%). ", "lab_check": "The conductance hasn't been checked against measurements. The work functions missed our check, on 24 clean faces of ten elements, in films of 1.5 nm or more, against Derry, Kern and Worth's recommended values (as arXiv:1902.07811 quotes them). On average r²SCAN's were 0.28 eV (5.9%) off, PBEsol's 0.20 eV (4.2%) and RPBE's 0.41 eV (8.7%), mostly too low, where our mark was 5%. Their changes between faces were 38 to 43% off, against a mark of 35%, though about 89% had the right sign.", "doubts": ["Some of these results are doubtful; see the notes after them."], "results": {"r²SCAN": {"ballistic_conductance_along": {"[001]": {"in_quanta_of_2e2_over_h_per_nm_of_width": 41.1, "per_area_of_the_cross_section_per_fOhm_m2": 1.08, "the_bulk's_per_fOhm_m2": 1.27, "over_the_bulk's": 0.851, "over_the_bare_film's": 0.914, "quanta_with_the_chemical_potential_shifted_by_eV": {"-0.2": 44.2, "-0.1": 43.9, "+0.1": 37.2, "+0.2": 33.2}, "percent_in_the_up_spin": 50, "conductivity_over_the_bulk's_if_all_states_had_one_lifetime": 0.658}, "[1-10]": {"in_quanta_of_2e2_over_h_per_nm_of_width": 29.5, "per_area_of_the_cross_section_per_fOhm_m2": 0.773, "the_bulk's_per_fOhm_m2": 1.36, "over_the_bulk's": 0.568, "over_the_bare_film's": 0.838, "quanta_with_the_chemical_potential_shifted_by_eV": {"-0.2": 33.4, "-0.1": 31.7, "+0.1": 27.6, "+0.2": 24.1}, "percent_in_the_up_spin": 50, "conductivity_over_the_bulk's_if_all_states_had_one_lifetime": 0.416}}, "density_of_states_at_the_chemical_potential_per_eV_and_atom_of_the_conductor": 0.743, "the_bulk's_density_of_states": 0.773, "mean_of_the_two_faces'_work_functions_eV": 5.27, "adsorption_energy_eV_per_atom": -0.17, "moments_in_the_atoms'_spheres_muB": {"least": -0.02, "most": 0.34, "sum": 0.37}}, "PBEsol": {"lengths_scaled_by": 0.9978, "ballistic_conductance_along": {"[001]": {"in_quanta_of_2e2_over_h_per_nm_of_width": 42.0, "per_area_of_the_cross_section_per_fOhm_m2": 1.1, "the_bulk's_per_fOhm_m2": 1.28, "over_the_bulk's": 0.862, "over_the_bare_film's": 0.92, "quanta_with_the_chemical_potential_shifted_by_eV": {"-0.2": 43.5, "-0.1": 44.2, "+0.1": 38.0, "+0.2": 34.5}, "conductivity_over_the_bulk's_if_all_states_had_one_lifetime": 0.648}, "[1-10]": {"in_quanta_of_2e2_over_h_per_nm_of_width": 29.4, "per_area_of_the_cross_section_per_fOhm_m2": 0.774, "the_bulk's_per_fOhm_m2": 1.37, "over_the_bulk's": 0.565, "over_the_bare_film's": 0.833, "quanta_with_the_chemical_potential_shifted_by_eV": {"-0.2": 32.4, "-0.1": 30.9, "+0.1": 27.0, "+0.2": 23.9}, "conductivity_over_the_bulk's_if_all_states_had_one_lifetime": 0.404}}, "density_of_states_at_the_chemical_potential_per_eV_and_atom_of_the_conductor": 0.822, "the_bulk's_density_of_states": 0.794, "mean_of_the_two_faces'_work_functions_eV": 5.26, "adsorption_energy_eV_per_atom": -0.31, "moments_in_the_atoms'_spheres_muB": "none"}, "RPBE": {"lengths_scaled_by": 1.0125, "ballistic_conductance_along": {"[001]": {"in_quanta_of_2e2_over_h_per_nm_of_width": 40.9, "per_area_of_the_cross_section_per_fOhm_m2": 1.06, "the_bulk's_per_fOhm_m2": 1.24, "over_the_bulk's": 0.855, "over_the_bare_film's": 0.906, "quanta_with_the_chemical_potential_shifted_by_eV": {"-0.2": 43.5, "-0.1": 44.0, "+0.1": 36.7, "+0.2": 32.1}, "conductivity_over_the_bulk's_if_all_states_had_one_lifetime": 0.632}, "[1-10]": {"in_quanta_of_2e2_over_h_per_nm_of_width": 29.2, "per_area_of_the_cross_section_per_fOhm_m2": 0.756, "the_bulk's_per_fOhm_m2": 1.33, "over_the_bulk's": 0.569, "over_the_bare_film's": 0.83, "quanta_with_the_chemical_potential_shifted_by_eV": {"-0.2": 31.9, "-0.1": 30.9, "+0.1": 26.6, "+0.2": 22.9}, "conductivity_over_the_bulk's_if_all_states_had_one_lifetime": 0.41}}, "density_of_states_at_the_chemical_potential_per_eV_and_atom_of_the_conductor": 0.864, "the_bulk's_density_of_states": 0.855, "mean_of_the_two_faces'_work_functions_eV": 5.08, "adsorption_energy_eV_per_atom": 0.17, "moments_in_the_atoms'_spheres_muB": "none"}}, "agreement_on_the_conductance_per_area": {"[001]": {"range_across_methods_as_percent_of_their_mean": 4, "it_is": "below the bulk's in every method"}, "[1-10]": {"range_across_methods_as_percent_of_their_mean": 2, "it_is": "below the bulk's in every method"}}, "inside_the_film": {"about": "In r²SCAN. The shares of the conductance along [001] weigh each state by its projections on the atoms' spheres, which favour d orbitals.", "layers": 14, "spacings_of_the_top_layers_in_the_bulk_and_here_A": [[2.109, 2.157], [2.109, 2.098], [2.109, 2.114]], "the_cover": {"atoms_per_nm2": 7.9, "height_over_the_conductor's_highest_atom_A": 1.0, "bonds_within_1.25_times_its_shortest_A": {"Al": [1.89], "Ru": [1.92, 1.92]}, "percent_of_the_conductance": 2.2}, "percent_of_the_conductance_by_layer_from_the_top": [["AlRu", 5.9], ["AlRu", 4.3], ["AlRu", 5.6], ["AlRu", 7.9], ["AlRu", 7.8], ["AlRu", 7.3], ["AlRu", 7.3], ["AlRu", 7.3], ["AlRu", 7.5], ["AlRu", 7.5], ["AlRu", 7.4], ["AlRu", 7.1], ["AlRu", 7.1], ["AlRu", 7.7]], "surface_states": {"about": "States with over three quarters of their weight within 5 Å of the outermost atoms. We haven't tested which of them are topological.", "percent_of_the_conductance": 3, "percent_of_the_atoms_that_lie_there": 38}}, "structure_in_r²SCAN": {"repeat_A": [[2.983, 0.0, 0.0], [0.0, 4.2186, 0.0]], "currents'_directions": {"[001]": [1.0, 0.0, 0.0], "[1-10]": [0.0, 1.0, 0.0]}, "atoms_A": [["Al", 1.487, 0.001, 7.552], ["Ru", -0.004, 2.11, 7.521], ["Al", 1.487, 2.112, 9.623], ["Ru", -0.004, 0.003, 9.634], ["Al", 1.487, 0.003, 11.731], ["Ru", -0.004, 2.112, 11.728], ["Al", 1.487, 2.113, 13.839], ["Ru", -0.004, 0.003, 13.841], ["Al", 1.487, 0.006, 15.951], ["Ru", -0.004, 2.116, 15.95], ["Al", 1.487, 2.118, 18.061], ["Ru", -0.004, 0.009, 18.058], ["Al", 1.487, 0.009, 20.167], ["Ru", -0.004, 2.117, 20.17], ["Al", 1.487, 2.118, 22.28], ["Ru", -0.004, 0.008, 22.278], ["Al", 1.487, 0.01, 24.385], ["Ru", -0.004, 2.121, 24.39], ["Al", 1.487, 2.116, 26.501], ["Ru", -0.004, 0.007, 26.493], ["Al", 1.487, 0.006, 28.602], ["Ru", -0.004, 2.113, 28.611], ["Al", 1.487, 2.122, 30.733], ["Ru", -0.004, 0.013, 30.708], ["Al", 1.487, 0.008, 32.74], ["Ru", -0.004, 2.116, 32.896], ["Al", 1.487, 2.2, 34.902], ["Ru", -0.004, 0.027, 35.049], ["N", 1.487, 0.697, 36.051]], "their_moments_muB": [-0.01, 0.33, -0.01, 0.09, 0.0, -0.02, 0.0, -0.02, 0.0, 0.0, 0.0, 0.0, 0.0, -0.01, 0.0, 0.0, 0.0, 0.0, 0.0, 0.0, 0.0, 0.0, 0.0, 0.0, 0.0, 0.0, 0.0, 0.0, 0.0]}, "notes_on_the_results": {"doubts": ["It has moments in r²SCAN, unlike the bulk in these runs. r²SCAN tends to overestimate a metal's moments, so they may be too large or spurious.", "The methods differ by over half on the largest moment, which is part of their spread."]}, "run_times": ["r²SCAN relaxation of a bulk crystal, in VASP (2 atoms): 20 s on 16 vCPUs (AMD EPYC).", "r²SCAN bands of a bulk crystal, in VASP (2 atoms): 431 s on 16 vCPUs (Intel Xeon).", "PBEsol relaxation of a bulk crystal, in VASP, 2 runs (2 atoms): 6 to 12 s each on 16 vCPUs (AMD EPYC, Intel Xeon).", "PBEsol bands of a bulk crystal, in VASP (2 atoms): 132 s on 16 vCPUs (Intel Xeon).", "RPBE relaxation of a bulk crystal, in VASP, 2 runs (2 atoms): 7 to 16 s each on 16 vCPUs (AMD EPYC).", "RPBE bands of a bulk crystal, in VASP (2 atoms): 176 s on 16 vCPUs (Intel Xeon).", "PBEsol relaxation of a film, in VASP, 9 runs (28 to 29 atoms): 480 to 9,327 s each on 32 vCPUs (AMD EPYC, Intel Xeon).", "r²SCAN relaxation of a film, in VASP, 4 runs (28 to 29 atoms): 1,432 to 5,769 s each on 32 vCPUs (AMD EPYC, Intel Xeon).", "r²SCAN single point of a film, in VASP, 7 runs (28 to 29 atoms): 3,309 to 7,917 s each on 32 vCPUs (AMD EPYC, Intel Xeon).", "r²SCAN bands of a film, in VASP, 2 runs (28 to 29 atoms): 12,495 to 18,170 s each on 32 vCPUs (Intel Xeon).", "r²SCAN single point of a bulk crystal, in VASP (2 atoms): 220 s on 16 vCPUs (AMD EPYC).", "PBEsol bands of a film, in VASP, 2 runs (28 to 29 atoms): 3,921 to 4,990 s each on 32 vCPUs (Intel Xeon).", "PBEsol single point of a film, in VASP, 3 runs (28 to 29 atoms): 2,179 to 3,553 s each on 32 vCPUs (AMD EPYC).", "PBEsol single point of a bulk crystal, in VASP (2 atoms): 42 s on 16 vCPUs (AMD EPYC).", "RPBE bands of a film, in VASP, 2 runs (28 to 29 atoms): 4,645 to 5,441 s each on 32 vCPUs (AMD EPYC, Intel Xeon).", "RPBE single point of a film, in VASP, 3 runs (28 to 29 atoms): 2,293 to 3,851 s each on 32 vCPUs (AMD EPYC, Intel Xeon).", "RPBE single point of a bulk crystal, in VASP (2 atoms): 80 s on 16 vCPUs (AMD EPYC).", "r²SCAN relaxation of a molecule, in VASP, 2 runs (2 atoms): 21 to 35 s each on 16 vCPUs (AMD EPYC).", "r²SCAN single point of a molecule, in VASP (2 atoms): 20 s on 16 vCPUs (AMD EPYC).", "PBEsol relaxation of a molecule, in VASP, 2 runs (2 atoms): 8 to 25 s each on 16 vCPUs (AMD EPYC, Intel Xeon).", "PBEsol single point of a molecule, in VASP (2 atoms): 11 s on 16 vCPUs (AMD EPYC).", "RPBE relaxation of a molecule, in VASP, 2 runs (2 atoms): 7 to 18 s each on 16 vCPUs (AMD EPYC, Intel Xeon).", "RPBE single point of a molecule, in VASP (2 atoms): 19 s on 16 vCPUs (AMD EPYC)."]}